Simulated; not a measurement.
{"formula": "SrFeTeO6", "space_group": "C2", "property": "magnetocrystalline anisotropy and orbital moments", "method": {"name": "r²SCAN with spin–orbit coupling, in the projected form, by second variation", "program": "dft", "known_error": "Our tests hardly cover such a crystal, and so don't give its error. r²SCAN has no unique form for spins that can tilt. On 60 random magnets with small cells, in the DFT code but with older PAW data and coarser k-meshes, the spin–orbit part in its multicollinear form, which we trust less, differed from the projected form's by a median of 21%, and had the other sign for 6. In the projected form, second variation came within 10% of self-consistent runs for 56 of the 58 of those that had both."}, "notes": ["These values belong to the calculated collinear order, which may well not be the real one, and another order would have others.", "The anisotropy field is 2K/M, the magnetic hardness is √(K/μ₀M²), and the bound on the energy product is for a coercivity as large as that field.", "None of the insulators with first-row d³ or high-spin d⁵ ions that we set against measurement had a measured anisotropy over 0.3 meV per magnetic atom. Where the calculated one was larger, PBE and r²SCAN have differed by as much as a factor of two or three.", "The anisotropy is for 0 K, and includes the dipolar energy. We haven't tested the orbital moments against measurements.", "An element's sites are numbered as they come in the structure.", "The remaining notes are on the crystal's structure and ground state.", "In our tests on oxides, the gap in r²SCAN with a U missed measured ones by 0.5 eV on average, and was about as often too wide as too narrow.", "r²SCAN+U can choose the wrong magnetic order, or give one to a crystal that really has none."], "caution": "Some of these results are doubtful; see the notes after them.", "values": {"anisotropy_constant_MJ_per_m3": 1.26, "anisotropy_energy_meV_per_magnetic_atom": 0.97, "easy_axis": "[4 0 −3]", "hard_axis": "b", "direction_is_clear_of_the_known_error": null, "anisotropy_field_T": 8.4, "magnetic_hardness_parameter": 3.33, "bound_on_the_energy_product_kJ_per_m3": 28, "spin_magnetisation_T": 0.38, "orbital_moments_μB": {"spins along [4 0 −3]": {"Fe": 0.001, "O3": 0.004}, "spins along [0.82 0 1]": {"Fe": 0.015, "O3": 0.0}}}, "structure": {"cell": {"a": 5.253, "b": 8.723, "c": 5.397, "beta": 91.58}, "sites": [["Sr", "2a", 0, 0, 0], ["Fe", "2b", 0, 0.6714, 0.5], ["Te", "2b", 0, 0.3326, 0.5], ["O", "4c", 0.1162, 0.507, 0.6988], ["O", "4c", 0.1811, 0.1975, 0.714], ["O", "4c", 0.1918, 0.8162, 0.6903]], "relaxed_in": "r²SCAN+U (U = 2.5 eV on Fe)", "starting_structure": "a calculated one from the Open Quantum Materials Database"}, "ground_state": {"method": "r²SCAN+U", "program": "dft", "energy_above_hull_meV_per_atom": 17, "magnetic_order": "ferromagnetic", "kind_of_order_is_decided_in_this_method": false}, "notes_on_the_results": {"notes": ["These values may be far off, even in sign, since it is an insulator whose Fe has 4 of one spin's d orbitals, and none of the other's, over 80% full.", "Spin–orbit coupling is added to the collinear state by second variation. In r²SCAN the spin moments within atomic spheres are Fe 3.18, O2 0.12, O3 0.07 μB. This calculation leaves out the U, so its moments and gap differ from the ground state's. Without spin–orbit coupling, and on a rough k-mesh, the gap is about 0.6 eV.", "The easiest direction comes out as [4 0 −3]. Spins along [0.82 0 1] cost 0.97 meV per magnetic atom more, and along b, the hardest, 1.12. The barrier between the first two is K = 1.26 MJ/m³.", "In meV per magnetic atom, the energy along [0.82 0 1] less that along [4 0 −3] is made of +0.96 from spin–orbit coupling in second variation and +0.01 from the dipolar fields between the atoms (without a sample's shape). Half the change in each element's spin–orbit energy is Sr +0.01, Fe +1.03, Te +0.00, O −0.07. That splits what two elements cause together equally between them, and would add up to the first part if second order were exact.", "Orbital moments are means over a site's atoms, projected on orthogonalised (Löwdin) atomic orbitals, in second variation, and positive where parallel to the atom's spin.", "The dipolar part is summed over the spin density of the run without spin–orbit coupling. It leaves out each atom's field on itself, taking an atom to be all the points that lie nearest to it.", "In its projected form, r²SCAN sees the spin density only along the direction that is being tested, so a tilt of the spins away from that direction has no exchange field.", "The finest k-mesh has 1,080 points, with a smearing of 0.05 eV. The directions are compared by their free energies at that smearing. The PAW data and the cutoff, of 594 eV, are the defaults of the DFT code.", "The remaining notes are on the crystal's structure and ground state.", "The magnetic order is undecided, since the lowest states are too close to rank with confidence.", "The gap depends on the order: in r²SCAN+U and on the same k-points, another state, with opposed spins and no net moment, has a gap that is 0.08 eV wider."]}, "run_times": {"this_property": ["r²SCAN single point (9 atoms, 135 k-points, spin-polarised): 29 s on 4 vCPUs (Intel Xeon).", "NumPy and SciPy, dipolar sum over the spin density: 6 s on 4 vCPUs (Intel Xeon).", "r²SCAN single point with force-theorem magnetic anisotropy, continued from the converged state (9 atoms, 135 k-points, 1,080-point k-mesh for the non-self-consistent bands, spin-polarised): 3.8 min on 4 vCPUs (Intel Xeon).", "Together these used 17 vCPU-minutes."]}}